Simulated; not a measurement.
{"formula": "SrGeO3", "space_group": "Pm-3m", "property": "the elastic constants, and the bulk, shear and Young's moduli", "method": {"name": "small strains, starting from the crystal as relaxed in revTPSS", "program": "VASP 6.6.1", "run_in": "revTPSS", "as_run": ["VASP strained the relaxed crystal, in revTPSS."], "in_general": "The cell is strained slightly along each independent direction, its atoms are relaxed, and the elastic constants are read from the stresses, in the ground state's own method and magnetic order. The moduli are Hill's means for a dense polycrystal at 0 K. They say how a perfect crystal gives at first, and nothing of when it yields or breaks. Our DFT code, VASP or ABINIT gives the forces and stresses, and our own scripts fit the constants to them. Outside our DFT code they also relax the atoms, and they correct VASP's stress for its cutoff."}, "notes": ["VASP strained the relaxed crystal, in revTPSS."], "structure": {"cell": {"a": 3.821}, "sites": [["Sr", "1a", 0, 0, 0], ["Ge", "1b", 0.5, 0.5, 0.5], ["O", "3c", 0, 0.5, 0.5]], "relaxed_in": "revTPSS", "starting_structure": "a measured one from the Crystallography Open Database"}, "values": {"bulk_modulus_in_GPa": 180, "shear_modulus_in_GPa": 131, "Young's_modulus_in_GPa": 316}, "notes_on_the_results": {"notes": ["Elastic constants in GPa (atoms relaxed under strains of about 1%): C₁₁ = 324, C₁₂ = 109, C₄₄ = 149.", "A polycrystal, by Hill's mean: bulk modulus 180 GPa, shear modulus 131 GPa, Young's modulus 316 GPa, Poisson's ratio 0.21."]}, "run_times": {"this_calculation": ["The learned potential PET-OMat, finite-difference Hessian to precondition DFT's relaxation, 2 runs (5 atoms): 1 s each on 4 vCPUs (AMD EPYC).", "VASP, revTPSS relaxation in a fixed cell for the elastic constants, 2 runs (5 atoms, 18×18×18 k-mesh, 1 step): 6.3 to 6.5 min each on 16 vCPUs.", "Together these used 3.4 vCPU-hours."]}}